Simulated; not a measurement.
{"formula": "Ca2PtP2", "space_group": "C2/m", "property": "orbital make-up of the electronic states", "method": {"name": "r²SCAN, with Löwdin's projections of the states", "program": "our DFT code", "known_error": "In our tests on 61 crystals, our DFT code and VASP agreed within 0.05 eV on a centre and 1 point on a share nine times in ten, but another choice of orbitals often changes a share by 10 to 60% of itself, and typically moves a centre by 0.1 eV, or by 0.3 for an early metal's d and 0.7 for a metal's p."}, "notes": ["Our DFT code projects the states on free atoms' orbitals, made orthogonal by Löwdin's method, and our own script averages over energy, so counts and shares are approximate.", "A shell's centre is the mean energy of the middle 80% of its filled states, over all its element's atoms, and its marks are the means around their 10% and 90% points. Its count includes its share of the bonds, so a formally empty shell has one too.", "Energies are from the Fermi level, and states are counted down to −12 eV, or −17 for P 3p. A shell may have gaps between its marks, so its centre is a mean and needn't be a level. Weight in a distant band can pull a mark far out, and the centre too.", "Densities of states are of both spins, and are converged to about 5%, except beside narrow peaks and in dips. Those at the Fermi level are averaged over about 0.1 eV, so beside a steep edge they take in its tail.", "The rest of the states lies in shells that aren't named, such as most elements' outer s, or in no orbital, as between the atoms. Most metals' empty p shells aren't projected on, so their neighbours' counts and shares take in part of that weight.", "The empty d shell of Ca is projected on for the shares, and not for the counts.", "The d shell of Ca is wide enough to take in part of the neighbours' states, so its weight at the Fermi level can be too high.", "These states are calculated without spin–orbit coupling, which would split Pt 5d."], "values": {"filled_shells": {"Pt 5d": {"electrons_per_atom": 9.1, "centre_eV": -3.93, "lower_mark_eV": -5.9, "upper_mark_eV": -1.7}, "P 3p": {"electrons_per_atom": 4.3, "centre_eV": -3.11, "lower_mark_eV": -6.3, "upper_mark_eV": -0.8}}, "states_at_the_fermi_level_per_eV_per_atom": 0.27, "mean_states_per_eV_per_atom_in_ranges_from_the_fermi_level": {"−1.5 to 0 eV": 0.46, "−0.3 to 0 eV": 0.27, "0 to 0.3 eV": 0.27, "0 to 1.5 eV": 0.27}, "shares_at_the_fermi_level_percent": {"P 3p": 43, "Ca 3d": 24, "Pt 5d": 23, "the rest": 10}, "states_at_the_fermi_level_per_eV_per_atom_of_its_element": {"Ca 3d": 0.16, "Pt 5d": 0.31, "P 3p": 0.29}}, "structure": {"cell": {"a": 10.911, "b": 3.994, "c": 10.345, "beta": 110.56}, "sites": [["Ca", "4i", 0.0888, 0, 0.4041], ["Ca", "4i", 0.2999, 0, 0.8511], ["Pt", "4i", 0.4275, 0, 0.1777], ["P", "4i", 0.0393, 0, 0.9152], ["P", "4i", 0.3399, 0, 0.3588]], "relaxed_in": "r²SCAN", "starting_structure": "a calculated one from the Alexandria database"}, "ground_state": {"method": "r²SCAN", "program": "our DFT code", "energy_above_hull_meV_per_atom": 57, "magnetic_order": "none"}, "notes_on_the_results": {"notes": ["Within 1.5 eV of the Fermi level the density of states, per eV and atom and averaged over about 0.1 eV, is highest (0.69) at −1.15 eV. It stays above half of that from −2.88 to −0.53 eV, which reaches beyond those 1.5 eV. Within 1.5 eV of the Fermi level it is lowest (0.068) at +0.75 eV."]}, "run_times": {"this_property": ["Our DFT code, r²SCAN single point with density of states, 2 runs (10 atoms, 10×10×10 k-mesh, 18×18×18 k-mesh for the density of states): 98 to 99 s each on 16 vCPUs (AMD EPYC).", "Of these, the runs added for the analysis of the shells (methods run: r²SCAN) used 26 vCPU-minutes.", "Of these, the runs added for the analysis of the Fermi level (methods run: r²SCAN) used 26 vCPU-minutes.", "A calculation may also rest on runs that weren't added for it."]}}